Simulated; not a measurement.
{"formula": "Cs3GdV2O8", "space_group": "P-3m1", "property": "electric field gradients and quadrupole couplings", "method": {"name": "r²SCAN", "program": "dft", "known_error": "In our tests on 74 crystals, none a known magnet or with a U, 83 quadrupole couplings lay typically 10% from the measured ones, but small ones can be far off, and in four salts with nearly degenerate d orbitals Fe's Mössbauer splittings were mostly 1.6 to 3 times too large."}, "notes": ["The gradients are for atoms at rest. Vzz is the tensor's principal value of largest size. A coupling is the size of eQVzz/h, for the isotope's tabulated quadrupole moment Q (Stone, IAEA, INDC(NDS)-0833, 2021). A site's number counts its element's sites in the structure's order.", "Spin–orbit coupling is left out, which can move the gradients at and beside Gd. In our tests it moved some heavy elements' by next to nothing, and Bi's in Bi₂Se₃ by over half.", "The gradient at Gd is less sure than the known error says: in our tests on three metals, Gd's was 0.4 to 1.6 times the measured one.", "The gradients are those of the magnetic state, whose order, uneven filling of the orbitals or slight distortion can give a site a gradient or an asymmetry that the structure's symmetry forbids. Where it makes a site's atoms differ, the largest is given. An NQR line leaves out the hyperfine field of that order, which would split it.", "The remaining notes are on the crystal's structure and ground state.", "In a wide-gap oxide of Ti, V, Nb, Ta, Mo or W, the gap in r²SCAN is typically 0 to 15% below the measured edge of absorption, by our tests.", "r²SCAN can choose the wrong magnetic order, or give one to a crystal that really has none."], "caution": "The crystal's structure or ground state is in some doubt; see the notes after the results.", "structure": {"cell": {"a": 6.135, "c": 8.337}, "sites": [["Cs", "1a", 0, 0, 0], ["Cs", "2d", "1/3", "2/3", 0.2731], ["Gd", "1b", 0, 0, 0.5], ["V", "2d", "1/3", "2/3", 0.7242], ["O", "2d", "1/3", "2/3", 0.9229], ["O", "6i", 0.1784, 0.8216, 0.6578]], "relaxed_in": "r²SCAN", "starting_structure": "a guess, made by putting other elements into another crystal's structure, and relaxing or resizing it with learned potentials"}, "values": {"sites": {"Cs1": {"Vzz_1e21_V_per_m2": -3.19, "asymmetry": 0.0, "isotope": "133Cs", "quadrupole_coupling_size_MHz": 0.265, "highest_NQR_line_MHz": 0.057}, "Cs2": {"Vzz_1e21_V_per_m2": 3.03, "asymmetry": 0.0, "isotope": "133Cs", "quadrupole_coupling_size_MHz": 0.251, "highest_NQR_line_MHz": 0.054}, "Gd": {"Vzz_1e21_V_per_m2": 2.68, "asymmetry": 0.0, "isotope": "155Gd", "quadrupole_coupling_size_MHz": 82.5, "highest_NQR_line_MHz": 41.2}, "V": {"Vzz_1e21_V_per_m2": -0.58, "asymmetry": 0.0, "Vzz_axis": "along c (towards a neighbouring O)", "isotope": "51V", "quadrupole_coupling_size_MHz": 0.735, "highest_NQR_line_MHz": 0.158}, "O1": {"Vzz_1e21_V_per_m2": 0.33, "asymmetry": 0.0, "isotope": "17O", "quadrupole_coupling_size_MHz": 0.203, "highest_NQR_line_MHz": 0.061}, "O2": {"Vzz_1e21_V_per_m2": 2.06, "asymmetry": 0.6, "isotope": "17O", "quadrupole_coupling_size_MHz": 1.27, "highest_NQR_line_MHz": 0.36}}}, "ground_state": {"method": "r²SCAN", "program": "dft", "energy_above_hull_meV_per_atom": 0, "magnetic_order": "ferromagnetic", "kind_of_order_is_decided_in_this_method": false}, "notes_on_the_results": {"notes": ["By Löwdin's projections, V's d orbitals hold 3.30 electrons, and dxy + dx²−y² − (dxz + dyz)/2 − dz² is −0.11, with z along the axis of Vzz. These counts move charge from anions to cations, so they compare only between sites with like neighbours, and to about 0.03 electron. A positive imbalance makes Vzz more positive, but uneven p orbitals, which aren't counted, often outweigh it.", "The remaining notes are on the crystal's structure and ground state.", "The magnetic order is undecided, since the lowest states are too close to rank with confidence.", "The gap depends on the order: in r²SCAN and on the same k-points, another state, with opposed spins and no net moment, has a gap that is 0.10 eV wider."]}, "run_times": {"this_property": ["r²SCAN single point with electric field gradients (14 atoms, 144 k-points, spin-polarised): 1.8 min on 4 vCPUs (Intel Xeon).", "r²SCAN single point (14 atoms, 144 k-points, spin-polarised): 2.1 min on 4 vCPUs (Intel Xeon).", "Together these used 16 vCPU-minutes."]}}